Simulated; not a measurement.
{"material": "amorphous SiO₂/largely crystalline HfO₂ with an oxide layer of 75% Ho and 25% U", "family": "dipole layers between amorphous silica and largely crystalline hafnia", "design": {"dopant": "U", "codopant": "Ho", "share": 75}, "added_cations_1e14_per_cm2": {"Ho": 5.44, "U": 1.81}, "method": "Learned potentials made this structure. NEP89 quenched the two films, and PET-MAD relaxed them, and then, with every mass set to 25 u, melted the middle of the stack at 5000 K, held it at 3200 K for 4.5 ps, cooled it to 1400 K in 9 ps and then to 100 K, and relaxed it. r²SCAN in our DFT code at 500 eV (PAW, Γ point, dipole correction) then relaxed it for up to 12 steps, towards 0.12 eV/Å. Atoms tagged 0 stayed where the potentials put them, and those tagged 2 moved as one body. The undoped stacks' and crystalline oxides' values were calculated beforehand in our DFT code, with the same PAW files. A threshold shift is the vacuum step of a blank, which is the same stack with a layer of HfO₂, less this stack's. The learned potential is poor for open 4f shells, so it melted Y in place of Ho, and only the DFT relaxation tells the two apart. There Ho is trivalent, with its 4f electrons held in the core, so their levels are left out of the gap.", "check_against_measurements": "This method missed its check: for six elements, differences between mean shifts were 0.32 V off, where 0.25 was allowed and predicting no change gives 0.44. That supports a large change's direction, and not its size. The other quantities are unchecked. No measured shift was compared for Ho. No measured shift was compared for U.", "limits": "There is no silicon channel, gate metal or fixed charge, and the layer was put at the interface by hand. The potentials have no explicit long-range electrostatics. PET-MAD's energies favour large dipoles more than r²SCAN's do, so it probably exaggerates differences between layers. The slab's free faces can set its gap. The melt's height is fixed by an assumed volume for each oxide, which the added thickness mostly repeats.", "note": "This is one small glass. Its step scatters from glass to glass by 0.6 to 1.2 V, depending on the layer, so only the mean of many is a prediction. A state's shares are as our DFT code divides it among the atoms, and another division would give other shares.", "caution": "Some of these results are doubtful; see the notes after them.", "zero_of_the_shifts": "The blank only adds HfO₂ to HfO₂, which should shift nothing, yet its vacuum step lies 0.26 ± 0.05 V from that of the stack with no layer, for an unknown cause. So the zero of these shifts is unsure by about that much, and those from the blank were mostly more negative than the measured ones. This layer's mean shift is negative from the blank and positive from the stack with no layer, so the calculation doesn't show which way it moves a threshold.", "threshold_shift_of_all_cells_V": {"mean": -0.225, "standard_error": 0.073, "cells": 126, "mean_from_the_stack_with_no_layer": 0.042}, "r2SCAN": {"vacuum_step_hafnia_less_silica_eV": -1.721, "slab_gap_eV": 1.608, "highest_filled_state_shares": {"O": 0.94, "Si": 0.0, "Hf": 0.02, "Ho": 0.03, "U": 0.0}, "lowest_empty_state_shares": {"O": 0.11, "Si": 0.0, "Hf": 0.01, "Ho": 0.0, "U": 0.88}, "threshold_shift_V": -0.282, "largest_force_left_eV_per_angstrom": 0.087, "dopants": {"Ho": {"effective_coordination_number": 5.01, "oxygen_bond_angstrom": 2.237, "share_of_its_oxygens_on_Si": 0.52, "share_of_its_oxygens_on_Hf": 0.64}, "U": {"effective_coordination_number": 4.83, "oxygen_bond_angstrom": 2.04, "share_of_its_oxygens_on_Si": 0.0, "share_of_its_oxygens_on_Hf": 0.67}}, "Si_O_Si_bridges": 41, "oxygens_on_one_Si": 15, "O_O_bonds": 0}, "structure_from_the_learned_potentials": {"cell_angstrom": [10.5, 10.5, 30.0], "elements": "O O Si O Si Si Si O O O O Si O O O O O O O Si O Si O Si O Si Si O O Si O Si O O O O O Si O O Si O Si Si O O Si O O O O Si Si O O O Si O Si O O O O O O O O Si O Si Si O Hf O O Hf O Hf O O Hf O Hf O O O O O Hf Hf O O Hf O O O O Hf O O Hf O O O O O O O Hf Hf O O O O Hf O Hf O Hf Hf O O Hf Hf Hf O O Hf O O Hf O Hf O O O O Hf O Hf O O O O O O O Ho O Ho O O O O O Ho U U O O Ho O O O Ho O Ho", "tags": "01110001101101101001010101101101101111000100010111111011000110001001110122111111122221211221121121211211112212212122222112221121222221112211212111111111111111111111111", "positions_angstrom": [[1.367, 3.552, 9.095], [2.482, 6.75, 12.585], [7.6, 5.488, 10.491], [5.937, 5.518, 10.791], [2.68, 0.043, 7.3], [1.785, 3.06, 7.599], [7.221, 2.867, 5.984], [3.089, 9.296, 13.093], [9.274, 10.048, 11.044], [1.906, 1.447, 7.532], [6.825, 9.561, 11.677], [2.706, 0.268, 12.528], [5.672, 4.278, 8.687], [1.697, 0.682, 17.911], [4.92, 7.273, 12.829], [3.459, 10.0, 8.646], [2.776, 10.236, 20.102], [0.466, 3.497, 6.674], [2.461, 7.602, 8.625], [2.115, 3.147, 13.411], [6.526, 1.433, 5.582], [1.513, 10.145, 19.139], [8.234, 2.994, 7.336], [7.715, 10.275, 10.559], [9.153, 5.465, 6.606], [3.574, 7.947, 12.3], [7.68, 2.541, 11.656], [6.089, 9.77, 6.816], [7.557, 1.393, 10.539], [4.782, 2.343, 12.084], [8.081, 5.749, 8.924], [0.285, 9.52, 10.958], [1.742, 3.447, 11.811], [5.876, 3.805, 6.197], [0.55, 2.767, 14.112], [0.451, 8.123, 11.75], [8.114, 6.592, 11.517], [1.848, 4.36, 10.443], [10.291, 7.312, 7.919], [7.688, 7.738, 7.394], [4.943, 3.433, 7.507], [2.471, 2.863, 16.822], [8.811, 6.591, 7.727], [9.366, 3.856, 6.454], [3.839, 0.305, 6.152], [3.704, 8.393, 10.765], [5.399, 0.698, 6.549], [3.365, 4.974, 10.18], [0.937, 5.68, 10.704], [6.321, 2.462, 12.596], [4.06, 0.906, 11.893], [0.891, 6.596, 12.063], [9.458, 2.388, 14.172], [5.242, 8.067, 8.606], [7.962, 3.951, 10.921], [0.023, 5.917, 13.185], [3.756, 8.474, 9.178], [8.5, 3.417, 5.064], [6.584, 8.789, 7.984], [4.831, 2.969, 10.612], [0.091, 0.117, 19.844], [1.533, 9.385, 7.003], [3.312, 3.668, 7.297], [7.314, 9.8, 9.033], [2.374, 1.376, 13.719], [0.505, 9.265, 9.396], [5.182, 1.82, 7.739], [7.112, 0.529, 17.39], [8.886, 2.248, 12.687], [4.908, 4.491, 10.093], [1.046, 8.33, 8.182], [0.938, 8.689, 18.698], [8.444, 9.672, 23.402], [4.946, 0.608, 24.929], [6.738, 3.675, 18.667], [9.286, 9.018, 19.357], [10.405, 2.979, 20.039], [2.583, 4.898, 16.611], [4.867, 4.393, 21.219], [7.077, 8.834, 19.532], [9.939, 1.461, 21.252], [10.191, 5.54, 23.12], [1.439, 4.421, 23.406], [3.194, 0.284, 23.117], [3.192, 5.532, 23.111], [9.145, 4.761, 18.617], [10.194, 0.29, 23.109], [8.573, 10.029, 21.183], [1.199, 2.746, 18.5], [6.693, 7.008, 24.502], [1.441, 0.606, 24.93], [6.097, 7.339, 14.982], [8.993, 9.452, 15.868], [1.439, 3.048, 24.88], [0.495, 9.516, 15.874], [8.814, 3.62, 15.021], [4.938, 3.05, 24.884], [8.404, 3.509, 17.101], [3.191, 3.006, 22.924], [3.606, 9.394, 15.815], [6.652, 0.313, 20.56], [8.44, 5.86, 24.936], [3.724, 6.816, 20.333], [1.464, 4.746, 18.627], [3.936, 4.858, 18.266], [1.403, 1.36, 21.695], [10.192, 8.263, 22.923], [6.692, 8.261, 22.919], [6.686, 3.595, 20.666], [10.193, 7.01, 24.508], [4.943, 5.859, 24.925], [9.397, 7.039, 19.866], [10.194, 3.014, 22.922], [8.453, 4.506, 21.3], [3.193, 7.005, 24.498], [3.193, 8.258, 22.915], [10.194, 1.756, 24.504], [6.694, 0.289, 23.112], [6.694, 1.754, 24.507], [3.302, 1.358, 21.16], [7.939, 1.93, 20.721], [8.444, 0.607, 24.93], [1.442, 9.672, 23.401], [3.193, 1.755, 24.508], [10.124, 5.092, 20.339], [6.627, 6.211, 19.984], [8.442, 8.302, 24.875], [3.175, 4.819, 20.129], [4.942, 8.3, 24.873], [8.445, 3.048, 24.877], [4.942, 4.417, 23.405], [6.694, 5.536, 23.114], [8.443, 4.424, 23.407], [2.97, 2.718, 19.714], [5.107, 9.648, 21.229], [6.128, 7.113, 17.683], [1.445, 8.3, 24.874], [4.944, 9.671, 23.401], [5.336, 1.835, 20.905], [7.958, 6.413, 18.306], [1.445, 5.859, 24.931], [7.05, 2.001, 16.69], [6.688, 3.01, 22.926], [10.218, 2.584, 17.137], [1.394, 0.08, 11.572], [4.077, 8.476, 18.17], [3.482, 6.671, 15.891], [1.856, 8.097, 16.739], [1.446, 4.871, 21.253], [1.141, 1.149, 15.75], [8.914, 8.05, 17.466], [9.424, 0.93, 14.962], [7.993, 5.419, 16.544], [6.037, 0.643, 18.593], [4.643, 4.241, 15.855], [7.117, 7.875, 12.876], [5.073, 8.235, 16.351], [5.344, 7.768, 19.9], [0.917, 6.167, 16.314], [3.903, 3.305, 13.067], [4.938, 3.019, 17.526], [8.608, 0.074, 17.91], [6.847, 9.887, 16.24], [2.322, 4.412, 14.48], [4.313, 5.401, 14.106], [8.729, 8.048, 14.546], [9.642, 5.948, 15.06]]}, "structure_after_r2SCAN": {"cell_angstrom": [10.5, 10.5, 30.0], "elements": "O O Si O Si Si Si O O O O Si O O O O O O O Si O Si O Si O Si Si O O Si O Si O O O O O Si O O Si O Si Si O O Si O O O O Si Si O O O Si O Si O O O O O O O O Si O Si Si O Hf O O Hf O Hf O O Hf O Hf O O O O O Hf Hf O O Hf O O O O Hf O O Hf O O O O O O O Hf Hf O O O O Hf O Hf O Hf Hf O O Hf Hf Hf O O Hf O O Hf O Hf O O O O Hf O Hf O O O O O O O Ho O Ho O O O O O Ho U U O O Ho O O O Ho O Ho", "tags": "01110001101101101001010101101101101111000100010111111011000110001001110122111111122221211221121121211211112212212122222112221121222221112211212111111111111111111111111", "positions_angstrom": [[1.367, 3.552, 9.095], [2.494, 6.743, 12.546], [7.592, 5.478, 10.479], [5.93, 5.507, 10.799], [2.68, 0.043, 7.3], [1.785, 3.06, 7.599], [7.221, 2.867, 5.984], [3.066, 9.293, 13.091], [9.269, 10.035, 11.05], [1.906, 1.447, 7.532], [6.824, 9.55, 11.677], [2.703, 0.265, 12.508], [5.672, 4.278, 8.687], [1.774, 0.646, 17.785], [4.921, 7.31, 12.822], [3.459, 10.0, 8.646], [2.885, 10.199, 19.964], [0.466, 3.497, 6.674], [2.461, 7.602, 8.625], [2.139, 3.158, 13.368], [6.526, 1.433, 5.582], [1.624, 10.095, 19.004], [8.234, 2.994, 7.336], [7.717, 10.261, 10.554], [9.153, 5.465, 6.606], [3.567, 7.957, 12.288], [7.684, 2.528, 11.613], [6.089, 9.77, 6.816], [7.556, 1.376, 10.509], [4.791, 2.323, 12.051], [8.081, 5.749, 8.924], [0.281, 9.519, 10.954], [1.757, 3.463, 11.779], [5.876, 3.805, 6.197], [0.579, 2.782, 14.055], [0.455, 8.124, 11.749], [8.111, 6.57, 11.518], [1.852, 4.378, 10.418], [10.291, 7.312, 7.919], [7.688, 7.738, 7.394], [4.943, 3.433, 7.507], [2.532, 2.849, 16.706], [8.811, 6.591, 7.727], [9.366, 3.856, 6.454], [3.839, 0.305, 6.152], [3.699, 8.422, 10.763], [5.399, 0.698, 6.549], [3.367, 4.988, 10.162], [0.939, 5.697, 10.664], [6.329, 2.437, 12.56], [4.06, 0.888, 11.865], [0.901, 6.594, 12.032], [9.491, 2.391, 14.095], [5.242, 8.067, 8.606], [7.948, 3.942, 10.892], [0.049, 5.89, 13.148], [3.756, 8.474, 9.178], [8.5, 3.417, 5.064], [6.584, 8.789, 7.984], [4.816, 2.962, 10.587], [0.208, 0.049, 19.729], [1.533, 9.385, 7.003], [3.312, 3.668, 7.297], [7.314, 9.8, 9.033], [2.389, 1.376, 13.697], [0.505, 9.265, 9.396], [5.182, 1.82, 7.739], [7.167, 0.493, 17.274], [8.912, 2.251, 12.617], [4.902, 4.49, 10.084], [1.046, 8.33, 8.182], [1.068, 8.641, 18.541], [8.562, 9.634, 23.264], [5.064, 0.57, 24.791], [6.787, 3.657, 18.544], [9.396, 8.975, 19.23], [10.509, 2.939, 19.922], [2.612, 4.888, 16.525], [4.97, 4.345, 21.086], [7.186, 8.789, 19.437], [10.054, 1.416, 21.121], [10.309, 5.502, 22.983], [1.558, 4.383, 23.268], [3.312, 0.246, 22.98], [3.31, 5.493, 22.973], [9.215, 4.71, 18.514], [10.312, 0.251, 22.972], [8.688, 9.996, 21.052], [1.296, 2.696, 18.398], [6.812, 6.969, 24.365], [1.56, 0.568, 24.793], [6.126, 7.161, 14.931], [9.045, 9.427, 15.753], [1.557, 3.01, 24.742], [0.543, 9.514, 15.736], [8.848, 3.623, 14.944], [5.057, 3.012, 24.746], [8.463, 3.468, 17.007], [3.31, 2.968, 22.786], [3.694, 9.352, 15.768], [6.778, 0.293, 20.441], [8.559, 5.822, 24.799], [3.868, 6.773, 20.242], [1.527, 4.704, 18.515], [4.002, 4.854, 18.152], [1.524, 1.353, 21.531], [10.31, 8.225, 22.786], [6.811, 8.223, 22.782], [6.796, 3.558, 20.542], [10.312, 6.972, 24.37], [5.061, 5.82, 24.788], [9.512, 7.006, 19.741], [10.312, 2.975, 22.785], [8.558, 4.48, 21.164], [3.312, 6.967, 24.361], [3.311, 8.219, 22.777], [10.312, 1.718, 24.366], [6.813, 0.25, 22.974], [6.812, 1.716, 24.37], [3.424, 1.316, 21.018], [8.061, 1.903, 20.543], [8.562, 0.568, 24.792], [1.561, 9.633, 23.264], [3.311, 1.716, 24.37], [10.237, 5.047, 20.21], [6.689, 6.186, 19.888], [8.56, 8.264, 24.738], [3.289, 4.777, 20.021], [5.06, 8.261, 24.735], [8.563, 3.01, 24.74], [5.06, 4.379, 23.267], [6.812, 5.498, 22.976], [8.561, 4.385, 23.27], [3.107, 2.685, 19.563], [5.217, 9.606, 21.088], [6.217, 7.106, 17.619], [1.563, 8.262, 24.736], [5.062, 9.633, 23.264], [5.458, 1.8, 20.793], [8.053, 6.374, 18.217], [1.563, 5.821, 24.794], [7.094, 1.968, 16.591], [6.806, 2.971, 22.789], [10.293, 2.549, 17.041], [1.385, 0.084, 11.566], [4.194, 8.441, 18.115], [3.533, 6.662, 15.796], [1.884, 8.09, 16.564], [1.56, 4.82, 21.126], [1.146, 1.159, 15.668], [9.007, 8.011, 17.345], [9.46, 0.932, 14.879], [8.042, 5.39, 16.473], [6.106, 0.561, 18.487], [4.705, 4.222, 15.756], [7.11, 7.851, 12.837], [5.143, 8.178, 16.247], [5.436, 7.767, 19.772], [0.941, 6.172, 16.214], [3.918, 3.289, 13.035], [4.977, 3.019, 17.413], [8.669, 0.038, 17.796], [6.901, 9.846, 16.119], [2.36, 4.431, 14.425], [4.36, 5.38, 14.036], [8.743, 8.014, 14.46], [9.654, 5.955, 15.0]]}, "notes_on_the_results": {"known_limit": "Where our DFT code holds a lanthanide's 4f shell in the core, it uses pslibrary's PAW files with an added f projector. That projector was set by agreement with VASP, so a repeat in VASP isn't wholly independent. "}, "run_times": ["melt and quench of 2 cells with the learned potential PET-MAD, 64 runs (167 atoms): 2,405 to 5,706 s each on 4 vCPUs (AMD EPYC, Intel Xeon).", "r²SCAN relaxation in our DFT code, 128 runs (167 atoms): 357 to 2,439 s each on 16 vCPUs (AMD EPYC, Intel Xeon).", "HSE06 single point in our DFT code, 4 runs (167 atoms): 671 to 1,507 s each on 16 vCPUs (AMD EPYC, Intel Xeon)."]}